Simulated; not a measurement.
{"formula": "C10H8Br2Fe", "space_group": "P2_1", "property": "orbital make-up of the electronic states", "method": {"name": "r²SCAN+rVV10, with Löwdin's projections of the states", "program": "our DFT code", "known_error": "In our tests on 61 crystals, our DFT code and VASP agreed within 0.05 eV on a centre and 1 point on a share nine times in ten, but another choice of orbitals often changes a share by 10 to 60% of itself, and typically moves a centre by 0.1 eV, or by 0.3 for an early metal's d and 0.7 for a metal's p."}, "notes": ["Our DFT code projects the states on free atoms' orbitals, made orthogonal by Löwdin's method, and our own script averages over energy, so counts and shares are approximate.", "A shell's centre is the mean energy of the middle 80% of its filled states, over all its element's atoms, and its marks are the means around their 10% and 90% points. Its count includes its share of the bonds, so a formally empty shell has one too.", "Energies are from the valence-band top, and states are counted down to −12 eV, or −17 for C 2p and Br 4p. A shell may have gaps between its marks, so its centre is a mean and needn't be a level. Weight in a distant band can pull a mark far out, and the centre too.", "The shares of the highest filled and the lowest empty state are means over any states that are degenerate with them. Those within 0.3 eV can differ, since a flatter band nearby can outweigh that state.", "The rest of the states lies in shells that aren't named, such as most elements' outer s, or in no orbital, as between the atoms. Most metals' empty p shells aren't projected on, so their neighbours' counts and shares take in part of that weight.", "These states are calculated without spin–orbit coupling, which would split Br 4p.", "The remaining notes are on the crystal's structure and ground state.", "In a crystal of molecules, the gap in r²SCAN+rVV10 was typically 35 to 45% narrower than by G₀W₀ in our tests."], "values": {"filled_shells": {"Fe 3d": {"electrons_per_atom": 6.7, "centre_eV": -0.64, "lower_mark_eV": -3.7, "upper_mark_eV": 0.0}, "C 2p": {"electrons_per_atom": 3.1, "centre_eV": null, "lower_mark_eV": null, "upper_mark_eV": -1.9}, "H 1s": {"electrons_per_atom": 0.7, "centre_eV": -7.02, "lower_mark_eV": -9.6, "upper_mark_eV": -4.9}, "Br 4p": {"electrons_per_atom": 5.1, "centre_eV": -3.28, "lower_mark_eV": -6.7, "upper_mark_eV": -1.6}}, "shares_within_0.3_eV_of_the_valence_band_top_percent": {"Fe 3d": 80, "C 2p": 17, "Br 4p": 2, "the rest": 1}, "shares_within_0.3_eV_of_the_conduction_band_bottom_percent": {"Fe 3d": 51, "C 2p": 38, "Br 4p": 4, "H 1s": 1, "the rest": 6}, "shares_of_the_highest_filled_state_percent": {"Fe 3d": 79, "C 2p": 15, "Br 4p": 5, "the rest": 1}, "shares_of_the_lowest_empty_state_percent": {"Fe 3d": 46, "C 2p": 36, "Br 4p": 6, "H 1s": 2, "the rest": 9}}, "structure": {"cell": {"a": 6.171, "b": 9.968, "c": 7.752, "beta": 98.31}, "sites": [["Fe", "2a", 0.137, -0.0008, 0.2776], ["C", "2a", -0.0032, 0.1486, 0.1205], ["C", "2a", 0.0286, 0.3268, 0.6928], ["C", "2a", 0.0709, 0.9828, 0.5261], ["C", "2a", 0.0759, 0.0444, 0.0198], ["C", "2a", 0.1076, 0.433, 0.5952], ["C", "2a", 0.1765, 0.1992, 0.2396], ["C", "2a", 0.1985, 0.8115, 0.3713], ["C", "2a", 0.2618, 0.9074, 0.5052], ["C", "2a", 0.3052, 0.0325, 0.0774], ["C", "2a", 0.3692, 0.127, 0.2136], ["H", "2a", 0.0189, 0.484, 0.0793], ["H", "2a", 0.0641, 0.066, 0.6143], ["H", "2a", 0.1211, 0.27, 0.797], ["H", "2a", 0.1714, 0.6816, 0.8903], ["H", "2a", 0.1668, 0.2753, 0.3377], ["H", "2a", 0.2737, 0.4702, 0.613], ["H", "2a", 0.4245, 0.9199, 0.5758], ["H", "2a", 0.4683, 0.6411, 0.7161], ["Br", "2a", 0.3817, 0.6764, 0.3027], ["Br", "2a", 0.4932, 0.9154, 0.9783]], "relaxed_in": "r²SCAN+rVV10", "starting_structure": "a measured one from the Crystallography Open Database"}, "ground_state": {"method": "r²SCAN+rVV10", "program": "our DFT code", "energy_above_hull_meV_per_atom": 287, "magnetic_order": "none"}, "notes_on_the_results": {"notes": ["Part of C 2p lies far down, among the s bands, which pull its lower mark down to −11.5 eV, and can pull its centre too, which comes out at −5.80 eV, so neither is given as a value."]}, "run_times": {"this_property": ["Our DFT code, r²SCAN+rVV10 single point with density of states (42 atoms, 48 k-points, 432-point k-mesh for the density of states): 2.4 min on 16 vCPUs (Intel Xeon)."]}}